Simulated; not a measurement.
{"formula": "Ra2ScWO6", "space_group": "R-3m", "property": "magnetic ground state among collinear orders", "method": {"name": "r²SCAN+U (U = 3 eV on W)", "program": "dft", "known_error": "On oxides and halides with a U in our tests, it told rightly whether a magnet has a net moment or is an antiferromagnet in 158 of 184, missed measured ordered moments by 0.3 μB on average, and gave an order to 10 of 11 that really have none."}, "notes": ["The moments are spins alone, and a site's is that within a sphere whose radius is about 0.4 of its atom's shortest bond. That holds only a third to three quarters of a 4d or 5d ion's spin.", "The values with spin–orbit coupling rest on a further run, with no atom moved and the spins started along c. All the others leave it out.", "Nearly all the compounds of Ra from which the hull is built are copies of like elements' compounds, so a missing competing phase is likelier than usual.", "The gap in r²SCAN+U may be too narrow, but a U on Mo or W can also open a gap in a crystal that is really a metal.", "The magnetic orders were compared without spin–orbit coupling, which is strong on W, and can change which is lowest.", "A U can give moments to a compound with one d electron that really has none, as it does the metal SrVO₃, and VO₂, whose ions really pair.", "With a U, an order of the d orbitals can distort a crystal far more than it really does."], "caution": "Some of these results are doubtful; see the notes after them.", "structure": {"cell": {"a": 5.902, "c": 14.219}, "sites": [["Ra", "6c", 0, 0, 0.2513], ["Sc", "3a", 0, 0, 0], ["W", "3b", 0, 0, 0.5], ["O", "18h", 0.1618, 0.8382, 0.579]], "relaxed_in": "r²SCAN+U (U = 3 eV on W)", "starting_structure": "a guess, made by putting other elements into another crystal's structure, with its cell estimated from like compounds, by learned potentials and a fit to DFT's volumes"}, "values": {"magnetic_order": "antiferromagnetic", "kind_of_order_is_decided_in_this_method": true, "net_moment_μB_per_formula_unit": 0.0, "site_moments_μB": {"W": [0.44, -0.44]}, "with_spin_orbit": {"sizes_of_spin_moments_μB": {"W": 0.41}}, "without_it_on_the_same_k_points": {"sizes_of_spin_moments_μB": {"W": 0.44}}, "list_of_orders": [{"order": "the ground state's order (spins opposed in 1/3 of the W–W pairs at 5.84 Å)", "energy_meV_per_magnetic_atom": -2.7}, {"order": "parallel spins", "energy_meV_per_magnetic_atom": 0}, {"order": "spins opposed in all of the W–W pairs at 5.84 Å", "energy_meV_per_magnetic_atom": 0.3}, {"order": "spins opposed in 2/3 of the W–W pairs at 5.84 Å", "energy_meV_per_magnetic_atom": 2.7}]}, "ground_state": {"method": "r²SCAN+U", "program": "dft", "energy_above_hull_meV_per_atom": 0}, "notes_on_the_results": {"notes": ["By their coarse meshes of k-points, the list's energies can be several meV off.", "The crystal's relaxation began in space group Fm-3m with 10 atoms in the primitive cell, and didn't keep that symmetry.", "The lowest calculated mixture of competing phases rests on the fitted energy of W, with which that metal's compounds are usually off by 0.1 eV for each of its atoms, and seldom by over 0.3. Alloys and other metal-rich compounds of W are left out in r²SCAN+U, and one of them might lower the mixture.", "Spins are opposed in 1/3 of the W–W pairs at 5.84 Å and in 2/3 at 5.90 Å. The spins form alternating (−1 1 1) layers, 4.8 Å apart. In the usual cubic axes of the undistorted crystal, they are (111) layers.", "This is the lowest state found from five collinear starts. The list's distances and energies, per W, are from rougher runs with fewer k-points, on the structure relaxed from parallel spins. With the two compared states relaxed and with the full k-points, this state lies 2.7 meV per W below parallel spins. The list leaves out the state without moments, which lies at +473.", "The electrons with a U may settle in several states, and this is the lowest that a search found in this cell. The orbitals with a U have less symmetry than the starting structure, and the atoms were free to follow. A run that starts from free atoms' orbitals, with high parallel spins, ends instead in a metal. That lies 20 meV per atom above the lowest state that a search of the orbitals finds, with both on a starting guess that a learned potential had relaxed and DFT hadn't."]}}